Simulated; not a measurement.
{"formula": "CsKMnBr4", "space_group": "P2_1/m", "property": "band gap", "method": {"name": "HSE06, without phonons or spin–orbit coupling", "program": "dft"}, "notes": ["Excitations within a partly filled d shell can absorb light far below this gap.", "The remaining notes are on the crystal's structure and ground state.", "r²SCAN+U+rVV10 can choose the wrong magnetic order, or give one to a crystal that really has none."], "values": {"band_gap_eV": 4.73, "gap_type": "direct", "valence_top_at": "Γ", "conduction_bottom_at": "Γ", "least_direct_gap_eV": 4.73, "sizes_of_the_largest_moments_within_atomic_spheres_μB": {"Mn": 4.39}}, "structure": {"cell": {"a": 6.941, "b": 7.545, "c": 10.192, "beta": 111.55}, "sites": [["Cs", "2e", 0.2053, 0.25, 0.4182], ["K", "2e", 0.3012, 0.25, 0.9624], ["Mn", "2e", 0.6956, 0.25, 0.7976], ["Br", "2e", 0.9042, 0.25, 0.6453], ["Br", "2e", 0.8954, 0.25, 0.0571], ["Br", "4f", 0.543, 0.0104, 0.2543]], "relaxed_in": "r²SCAN+U+rVV10 (U = 1.7 eV on Mn)", "starting_structure": "a calculated one from the Alexandria database"}, "ground_state": {"method": "r²SCAN+U+rVV10", "program": "dft", "energy_above_hull_meV_per_atom": 43, "band_gap_eV": 4.12, "magnetic_order": "antiferromagnetic"}, "notes_on_the_results": {"on_the_method": {"known_error": "We have no test on such salts of divalent manganese, and in our tests on ten ionic halides without moments, to which it gave 4 to 6 eV, HSE06 was 1.1 to 2.6 eV narrower than the measured band gap."}}, "run_times": {"this_property": ["HSE06 single point with band energies (14 atoms, 12 k-points, bands at 7 k-points, spin-polarised): 29 s on 16 vCPUs (AMD EPYC)."]}}